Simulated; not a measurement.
{"formula": "C8H6N2O2", "space_group": "P-1", "property": "relaxed structure and formation energy", "method": {"name": "r²SCAN+rVV10", "program": "dft", "known_error": "On molecular and organic crystals with hydrogen in our tests, none with a Hubbard U, it put 14 formation energies 0.1 eV per atom below their measured enthalpies, and made volumes 5% too small, on average. Its competing phases and elements may have used any of our builds. Put on one zero, their energies agreed within 0.13 meV per atom in nine of ten, but about one magnetic run in fifty ended in another state."}, "notes": ["The hull is built from a list of measured and predicted phases of these elements, in the same method. Most of those were relaxed by a learned potential and then loosely by DFT, which in a few left the potential's cell as it was.", "The formation energy leaves out zero-point energy, which matters with so much hydrogen, and in our tests those of compounds rich in N–H bonds lay 0.06 to 0.19 eV per atom below their measured enthalpies.", "The cohesive energy is relative to free atoms, and not to free molecules.", "An organic compound can lie far above the hull and still keep, since its bonds change only over high barriers.", "The groups are judged by their atoms' distances, and leave out bonds to metals.", "A label such as C1 counts that element's sites, in the structure's order.", "The formation energy is relative to graphite, H₂ molecules, O₂ molecules and N₂ molecules.", "Our list of phases has no other structure of this formula, so none was compared.", "In a crystal of molecules, the gap in r²SCAN+rVV10 was typically 35 to 45% narrower than by G₀W₀ in our tests."], "structure": {"cell": {"a": 3.684, "b": 9.792, "c": 10.125, "alpha": 103.92, "beta": 96.42, "gamma": 98.84}, "sites": [["C", "2i", 0.1066, 0.3015, 0.1667], ["C", "2i", 0.2141, 0.1719, 0.127], ["C", "2i", 0.1981, 0.2757, 0.9521], ["C", "2i", 0.2232, 0.3303, 0.8365], ["C", "2i", 0.2708, 0.1546, 0.9891], ["C", "2i", 0.303, 0.2661, 0.7104], ["C", "2i", 0.3541, 0.3561, 0.6114], ["C", "2i", 0.3523, 0.1227, 0.6757], ["H", "2i", 0.0283, 0.3599, 0.2604], ["H", "2i", 0.182, 0.4398, 0.8497], ["H", "2i", 0.2496, 0.0999, 0.191], ["H", "2i", 0.3598, 0.066, 0.9235], ["H", "2i", 0.4923, 0.8042, 0.5343], ["H", "2i", 0.4607, 0.6337, 0.5655], ["O", "2i", 0.098, 0.3661, 0.0638], ["O", "2i", 0.3041, 0.4813, 0.6436], ["N", "2i", 0.3917, 0.0045, 0.6468], ["N", "2i", 0.4596, 0.2974, 0.4919]], "relaxed_in": "r²SCAN+rVV10", "before_relaxation": {"source": "a measured one from the Crystallography Open Database", "space_group": "P-1", "cell": {"a": 3.87, "b": 9.876, "c": 10.325, "alpha": 103.52, "beta": 93.86, "gamma": 97.61}, "sites": [["C", "2i", 0.1031, 0.2966, 0.1607], ["C", "2i", 0.2036, 0.1717, 0.1211], ["C", "2i", 0.2146, 0.2773, 0.9533], ["C", "2i", 0.2502, 0.3343, 0.8394], ["C", "2i", 0.2782, 0.1588, 0.9879], ["C", "2i", 0.3291, 0.2728, 0.7169], ["C", "2i", 0.3773, 0.3593, 0.6167], ["C", "2i", 0.3804, 0.1298, 0.6818], ["H", "2i", 0.03, 0.348, 0.242], ["H", "2i", 0.213, 0.428, 0.854], ["H", "2i", 0.242, 0.106, 0.172], ["H", "2i", 0.352, 0.083, 0.939], ["H", "2i", 0.481, 0.789, 0.517], ["H", "2i", 0.492, 0.647, 0.56], ["O", "2i", 0.1062, 0.3656, 0.0618], ["O", "2i", 0.3278, 0.4823, 0.6468], ["N", "2i", 0.4184, 0.0135, 0.6521], ["N", "2i", 0.4753, 0.2991, 0.4991]]}}, "values": {"formation_energy_eV_per_atom": -0.147, "energy_above_hull_meV_per_atom": 299, "cohesive_energy_eV_per_atom": 5.2, "band_gap_eV": 2.18, "gap_is_direct": true, "least_direct_gap_eV": 2.18, "density_g_per_cm3": 1.56, "volume_Å3_per_atom": 9.61, "magnetic_order": "none", "covalent_groups_of_non_metals_per_formula_unit": {"C8H6N2O2": 1}, "dimensions_of_bonding": 0, "is_polar": false, "nearest_neighbours_Å": {"H–N": 1.01, "C–H": 1.08, "C–N": 1.16, "C–O": 1.24, "C–C": 1.37}, "neighbours": {"C1": "1 H at 1.08 Å, 1 O at 1.34 Å and 1 C at 1.37 Å (O–C–C 111°)", "C2, C4 and C5": "1 H at 1.08 Å and 2 C at 1.37 to 1.41 Å (C–C–C 106 to 129°)", "C3": "2 C at 1.38 and 1.41 Å and 1 O at 1.38 Å", "C6": "3 C (1 at 1.37, 1 at 1.41 and 1 at 1.49 Å)", "C7": "1 O at 1.24 Å, 1 N at 1.34 Å and 1 C at 1.49 Å", "C8": "1 N at 1.16 Å and 1 C at 1.41 Å (N–C–C 180°)", "H1, H2, H3 and H4": "1 C at 1.08 Å", "H5": "1 N at 1.01 Å, facing 1 N at 2.13 Å (N–H···N 163°)", "H6": "1 N at 1.02 Å, facing 1 O at 1.89 Å (N–H···O 170°)", "O1": "2 C at 1.34 and 1.38 Å (107° apart)", "O2": "1 C at 1.24 Å", "N1": "1 C at 1.16 Å", "N2": "2 H at 1.01 and 1.02 Å (120° apart) and 1 C at 1.34 Å"}, "lowest_mixture_of_other_formulas": [{"formula": "NH4CH2O2N", "space_group": "Ibam", "share_of_atoms": 0.611, "formation_energy_eV_per_atom": -0.731, "structure_is_from": "the Materials Project"}, {"formula": "C", "share_of_atoms": 0.389}], "energy_above_that_mixture_meV_per_atom": 299}, "measured": ["Measured at 293 K: a = 3.870 Å, b = 9.876 Å, c = 10.325 Å, α = 103.52°, β = 93.86° and γ = 97.61° (Acta Crystallographica C, 1995; COD 2003728). The relaxed volume is 8.5% smaller. In the measured cell, the relaxed fractional coordinates put every atom but H within 0.13 Å of its measured place, and every H within 0.22 Å. A measured place of H is often rough, above all where it was found with X-rays, which hardly see H and put it too near the atom that it is bonded to.", "Measured: volume 10.51 Å³/atom (293 K, diffraction)."], "notes_on_the_results": {"notes": ["DFT reaches this structure both by itself and after a learned potential has taken the relaxation's first steps. No distortion of lower symmetry was looked for, except any that an order of spins or orbitals brings, so the crystal may be unstable against one.", "Its volume ends 9% smaller than in the measured structure from which it began. The calculation leaves out thermal and zero-point expansion.", "The strongest bonds, judged by their lengths, form separate C₈H₆O₂N₂ groups, and the shortest contact between those is H–O at 1.89 Å. Between atoms other than H it is O–N at 2.91 Å.", "No moments survive from a start with parallel spins.", "The band gap is direct, at the zone-boundary point k = (0, 0, 0.5). The valence bands are as high at Γ, to within 0.01 eV. Here k is in the reciprocal axes of the conventional cell."]}, "run_times": {"relaxation_and_ground_state": ["The learned potential PET-MAD, first guess at the structure, which DFT may not use (36 atoms): 22 s on 4 vCPUs (AMD EPYC).", "r²SCAN+rVV10 single point, 2 runs (36 atoms, 24 k-points, spin-polarised): 10 to 12 s each on 16 vCPUs (Intel Xeon).", "r²SCAN+rVV10 relaxation, 5 runs (36 atoms): from 7 s (20 k-points, 2 steps) to 36 s (24 k-points, 16 steps) on 16 vCPUs (Intel Xeon), summing to 95 s.", "r²SCAN+rVV10 single point with band energies, 2 runs (36 atoms, 24 k-points): 6 s (bands at 16 k-points) and 14 s (bands at 84 k-points) on 16 vCPUs (Intel Xeon).", "Together these used 38 vCPU-minutes."]}}